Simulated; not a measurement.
{"formula": "Rb2AgAsS4", "space_group": "P-1", "property": "Bader charges", "method": {"name": "r²SCAN+rVV10, with Bader's analysis of the density", "program": "our DFT code", "known_error": "In our tests on over 100 crystals, our DFT code's and VASP's mean charges of an element differed by 0.01 e in the median, and by about 0.3 e at most, in perchlorates, where our DFT code's match a calculation with all the electrons."}, "notes": ["Sites are numbered by element in the order of the structure's list, and are given only where an element's atoms differ by 0.05 e or more.", "A Bader charge is not an oxidation state: in a salt it's usually smaller, and in an alloy it also counts how the atoms share the space.", "Our own script averages the atoms' charges, and gives any maximum of the density on a bond between two like atoms of a non-metal or metalloid to those atoms.", "The remaining notes are on the crystal's structure and ground state.", "r²SCAN+rVV10 puts Cu's and Ag's filled d levels too high, so such a compound's gap is typically 0.6 to 1.1 eV too narrow, and can close."], "structure": {"cell": {"a": 6.708, "b": 6.953, "c": 10.945, "alpha": 94.98, "beta": 108.74, "gamma": 111.09}, "sites": [["Rb", "2i", 0.0578, 0.0174, 0.306], ["Rb", "2i", 0.3472, 0.7324, 0.1023], ["Ag", "2i", 0.3017, 0.5985, 0.4159], ["As", "2i", 0.3629, 0.6442, 0.7357], ["S", "2i", 0.055, 0.5637, 0.785], ["S", "2i", 0.3295, 0.224, 0.086], ["S", "2i", 0.3311, 0.3549, 0.6188], ["S", "2i", 0.3759, 0.877, 0.614]], "relaxed_in": "r²SCAN+rVV10", "starting_structure": "a calculated one from the Open Quantum Materials Database"}, "values": {"mean_charges_e": {"Rb": 0.83, "Ag": 0.39, "As": 1.19, "S": -0.81}, "charges_of_unlike_sites_e": {"S1": -0.81, "S2": -0.86, "S3": -0.78, "S4": -0.79}, "mean_basin_volumes_Å3": {"Rb": 28.2, "Ag": 21.9, "As": 14.3, "S": 31.7}}, "ground_state": {"method": "r²SCAN+rVV10", "program": "our DFT code", "energy_above_hull_meV_per_atom": 0, "magnetic_order": "none"}, "run_times": {"this_property": ["Our DFT code, r²SCAN+rVV10 single point with Bader charges (16 atoms, 90 k-points): 21 s on 16 vCPUs (AMD EPYC)."]}}